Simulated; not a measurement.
{"formula": "Sn3TeSe8", "space_group": "R-3m", "property": "Bader charges", "method": {"name": "r²SCAN+rVV10, with Bader's analysis of the density", "program": "our DFT code", "known_error": "In our tests on over 100 crystals, our DFT code's and VASP's mean charges of an element differed by 0.01 e in the median, and by about 0.3 e at most, in perchlorates, where our DFT code's match a calculation with all the electrons."}, "notes": ["Sites are numbered by element in the order of the structure's list, and are given only where an element's atoms differ by 0.05 e or more.", "A Bader charge is not an oxidation state: in a salt it's usually smaller, and in an alloy it also counts how the atoms share the space.", "Our own script averages the atoms' charges, and gives any maximum of the density on a bond between two like atoms of a non-metal or metalloid to those atoms.", "Electrons between the atoms, as in an electride, count as an atom's unless the density has a maximum there.", "The values leave out spin–orbit coupling."], "caution": "The crystal's structure or ground state is in some doubt; see the notes after the results.", "values": {"mean_charges_e": {"Sn": 1.36, "Te": 0.91, "Se": -0.63}, "charges_of_unlike_sites_e": {"Se1": -0.69, "Se2": -0.61}, "mean_basin_volumes_Å3": {"Sn": 16.8, "Te": 21.6, "Se": 31.5}}, "structure": {"cell": {"a": 7.705, "c": 18.905}, "sites": [["Sn", "9d", 0.5, 0, 0.5], ["Te", "3b", 0, 0, 0.5], ["Se", "6c", 0, 0, 0.2492], ["Se", "18h", 0.1618, 0.8382, 0.0815]], "relaxed_in": "r²SCAN+rVV10", "starting_structure": "a calculated one from the Alexandria database"}, "ground_state": {"method": "r²SCAN+rVV10", "program": "our DFT code", "energy_above_hull_meV_per_atom": 14, "magnetic_order": "none"}, "notes_on_the_results": {"notes": ["The remaining notes are on the crystal's structure and ground state.", "The crystal's relaxation began in space group C2/m with 12 atoms in the primitive cell, and ended within 0.03 Å of the higher symmetry of space group R-3m.", "The ground state's bands, in r²SCAN+rVV10, touch or overlap only slightly, and that functional can close a real gap."]}, "run_times": {"this_property": ["Our DFT code, r²SCAN+rVV10 single point with Bader charges (12 atoms, 300 k-points): 23 s on 16 vCPUs (AMD EPYC)."]}}